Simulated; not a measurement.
{"formula": "Sr2Pt5Si4", "space_group": "Fmmm", "property": "Bader charges", "method": {"name": "r²SCAN, with Bader's analysis of the density", "program": "our DFT code", "known_error": "In our tests on over 100 crystals, our DFT code's and VASP's mean charges of an element differed by 0.01 e in the median, and by about 0.3 e at most, in perchlorates, where our DFT code's match a calculation with all the electrons."}, "notes": ["Sites are numbered by element in the order of the structure's list, and are given only where an element's atoms differ by 0.05 e or more.", "A Bader charge is not an oxidation state: in a salt it's usually smaller, and in an alloy it also counts how the atoms share the space.", "Our own script averages the atoms' charges, and gives any maximum of the density on a bond between two like atoms of a non-metal or metalloid to those atoms.", "Electrons between the atoms, as in an electride, count as an atom's unless the density has a maximum there.", "The values leave out spin–orbit coupling."], "structure": {"cell": {"a": 5.552, "b": 10.367, "c": 14.502}, "sites": [["Sr", "8i", 0, 0, 0.3649], ["Pt", "4a", 0, 0, 0], ["Pt", "8e", 0.25, 0.25, 0], ["Pt", "8f", 0.25, 0.25, 0.25], ["Si", "16m", 0, 0.1637, 0.1256]], "relaxed_in": "r²SCAN", "starting_structure": "a calculated one from the Alexandria database"}, "values": {"mean_charges_e": {"Sr": 1.45, "Pt": -1.23, "Si": 0.82}, "charges_of_unlike_sites_e": {"Pt1": -1.12, "Pt2": -1.15, "Pt3": -1.38}, "mean_basin_volumes_Å3": {"Sr": 18.2, "Pt": 23.5, "Si": 13.7}}, "ground_state": {"method": "r²SCAN", "program": "our DFT code", "energy_above_hull_meV_per_atom": 99, "magnetic_order": "none"}, "run_times": {"this_property": ["Our DFT code, r²SCAN single point with Bader charges (11 atoms, 480 k-points): 14 s on 16 vCPUs (AMD EPYC)."]}}